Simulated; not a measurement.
{"film": "amorphous In–Zn oxide (In:Zn = 1:3)", "defect": "one added H", "method": "Plane-wave PAW DFT in VASP 6.6.1, with the potentials In_d, Ga_d_GW, Zn, O and H, at 450 eV, in a periodic amorphous cell of about 72 metal atoms, made self-consistent at the one k-point (¼, ¼, ¼). Each run begins with a rough one in PBEsol, which in a charged cell gives a BRMIX warning, as it starts from neutral atoms. Every run is a single point at a structure that r²SCAN relaxed in our DFT code, in a cell that a learned potential had quenched. A defect's structure is a minimum from a search about one site. It needn't be the lowest there, nor its charge the stable one. The cell has one defect for about 100 O, and a uniform background cancels any charge. Its O are matched to the perfect film's by the least movement, which also names any vacant site, and a distance from the defect is from the nearest of that site and its H. r²SCAN and LAK are meta-GGAs, and HSE06 is a screened hybrid. A quadrupole coupling, as NMR sees it, is C_Q = eQV_zz/h, where V_zz is the largest principal value in size of the electric field gradient at the nucleus, with the atoms at rest and no spin. η is that tensor's asymmetry, from 0 to 1, and near 1 the sign of C_Q means little. Q is 2.85783 for ²H, −25.58 for ¹⁷O, 772 for ¹¹⁵In, 107 for ⁷¹Ga and 122 for ⁶⁷Zn, in mb (Pyykkö, Mol. Phys. 116, 1328, 2018), the last good to 8%. The cores are frozen, so their polarisation is left out. The atoms described are any H, any hydroxyl's O, the nearest metal to any H on metal and, where electrons are trapped, the nearby metal or pair of metals whose spheres gain most s electrons in r²SCAN. Beside an H, those must also match the metals that hold the electrons in our DFT code. If that leaves no O or no metal, the most changed one is added, which is that within 4 Å whose 1s level the defect moves most, up or down. In, Ga and Zn count as bonded to O within 2.65, 2.35 and 2.5 Å, and to H within 2.45, 2.2 and 2.25, and H to O within 1.3.", "film's_making": "The film is modelled by 7 cubic, periodic and stoichiometric cells of 153 atoms, with no surface and no hydrogen of their own. A learned potential cooled each from a melt, at 30 K/ps from 1,900 to 700 K, at no pressure. Most compositions were cooled more slowly, but those like this one then tend to crystallise. 3 more of this film's cells were dropped for beginning to crystallise. r²SCAN relaxed the cells to zero pressure, though a cube keeps a shear stress of about 1 GPa, and aged them: it put a vacancy (neutral, and +2) or a proton at each O, or a hydride beside each metal atom, relaxed, undid that and relaxed again, and kept any form that was over 0.04 eV lower with no O–O or metal–metal bond. A wider search can still find lower ones. A sputtered or ALD film isn't made so, and its structure may differ.", "known_errors": "Against PySCF's r²SCAN with all electrons in 11 small molecules, the gradients at In, Ga and Zn were on average 10 to 12% too small with the usual potentials, and 2 to 4% with semicore ones, which free the next s and p shells. With either they were about 4% too small at O, and 3% too large at H. In four cells of amorphous InGaZnO₄, semicore potentials raised In's by 10%, Ga's by 9% and Zn's by 4%. No value here is corrected for that. In five defects' cells with the usual potentials, a cutoff of 600 eV or four k-points moved an element's in r²SCAN by under 1% on average. No larger cell was tried, and no second code has repeated a film.", "lab_check": "Against seven measured couplings of Zn, Ga and O in crystalline oxides and hydroxides, r²SCAN's median miss was 20%, which misses our bar of 15%, LAK's 20% and HSE06's 18%. r²SCAN's were 20 to 26% too small at three Ga, 43% at the one Zn, and up to 17% too large at three O. With semicore potentials, which we tried afterwards, its median miss was 18%. We found none at In or H, or in a film.", "series": "Quadrupole couplings: added H atoms in amorphous In–Zn oxide (In:Zn = 1:3)", "cell": {"name": "cell 2, site 113", "atoms_with_no_defect": "In18 Zn54 O81", "side_Å": 12.27, "film's_density_g/cm³": 6.03}, "charge": "+1", "hydrogen_is": "a hydroxyl", "atoms_within_4_Å_of_the_defect_or_described_below,_by_their_numbers_in_this_cell,_xyz_in_Å": "H 153: 0.00 0.00 0.00; O 85: -0.33 0.83 0.44; O 81: 0.80 -1.28 -0.89; Zn 42: -0.53 0.52 2.38; In 11: -1.94 1.46 -0.87; Zn 23: 1.81 1.68 0.80; Zn 27: 1.98 -0.01 -1.67; Zn 38: 1.41 -2.11 0.72; O 107: 0.30 -1.36 2.25; Zn 44: -1.54 -1.88 1.62; O 73: 1.73 1.96 -1.33; Zn 70: -2.21 -1.85 -1.38; O 113: -0.93 1.52 -2.69; O 134: 1.25 1.36 2.80; O 125: -3.16 -0.21 -1.31; Zn 47: -0.20 -0.06 -3.54; O 124: -0.91 -1.76 -2.97; O 136: -3.04 -0.76 1.78; O 140: -1.96 -3.11 0.14; In 7: 0.79 -2.89 -2.34; O 152: -1.26 3.54 -0.89; O 151: 3.30 -1.70 1.14; O 77: -3.45 1.75 0.55; Zn 41: -0.16 3.86 0.75", "nuclei": [{"nucleus": "²H of atom 153", "is": "a hydroxyl's H", "neighbours_(and_how_many_O_each_metal_has)": "nearest O at 0.996 and 1.75 Å; its O has Zn at 1.98 Å (4 O), In at 2.17 Å (5 O), Zn at 2.33 Å (5 O)", "C_Q_MHz": {"r²SCAN": 0.205, "LAK": 0.203, "HSE06": 0.206}, "η": {"r²SCAN": 0.04, "LAK": 0.04, "HSE06": 0.04}}, {"nucleus": "¹⁷O of atom 85", "is": "a hydroxyl's O", "neighbours_(and_how_many_O_each_metal_has)": "Zn at 1.98 Å (4 O), In at 2.17 Å (5 O), Zn at 2.33 Å (5 O); H at 0.996 Å", "from_the_defect_Å": 1.0, "in_the_perfect_film": "Zn at 1.90 Å (4 O), Zn at 2.04 Å (5 O), In at 2.09 Å (5 O), Zn at 2.22 Å (5 O)", "moved_from_there_Å": 0.62, "in_the_perfect_film_in_r²SCAN": {"C_Q_MHz": 3.33, "η": 0.61}, "C_Q_MHz": {"r²SCAN": -4.66, "LAK": -4.97, "HSE06": -4.69}, "η": {"r²SCAN": 0.66, "LAK": 0.57, "HSE06": 0.71}}, {"nucleus": "⁶⁷Zn of atom 41", "is": "the most changed metal within 4 Å", "neighbours": "O at 1.89, 1.99, 2.00 and 2.02 Å; nearest metal Zn at 2.61 Å", "from_the_defect_Å": 3.93, "in_the_perfect_film": "O at 1.94, 2.01, 2.06, 2.17 and 2.22 Å; nearest metal Zn at 2.68 Å", "moved_from_there_Å": 0.26, "in_the_perfect_film_in_r²SCAN": {"C_Q_MHz": -10.6, "η": 0.48}, "C_Q_MHz": {"r²SCAN": -17.1, "LAK": -17.5, "HSE06": -17.8}, "η": {"r²SCAN": 0.69, "LAK": 0.69, "HSE06": 0.68}}], "other_atoms_within_4_Å": {"columns": "the atom (and its neighbours), its distance from the defect in Å, C_Q in MHz in the perfect film in r²SCAN, the same here in r²SCAN, LAK and HSE06, and η here in r²SCAN", "rows": ["O 81 (InZn2) 1.75 3.51 2.95 2.80 3.08 0.54", "Zn 42 (4 O) 2.50 -27.8 -22.6 -22.9 -23.7 0.66", "In 11 (5 O) 2.58 262 276 276 291 0.79", "Zn 23 (5 O) 2.59 -16.8 12.0 12.5 12.1 0.70", "Zn 27 (4 O) 2.60 28.6 24.0 24.4 24.3 0.48", "Zn 38 (4 O) 2.64 -18.3 -17.4 -17.7 -18.1 0.75", "O 107 (In2Zn3) 2.65 -2.44 -2.01 -1.95 -2.04 0.82", "Zn 44 (4 O) 2.92 17.9 17.8 18.3 18.3 0.66", "O 73 (InZn3, was InZn4) 2.94 3.36 3.78 3.65 3.91 0.40", "Zn 70 (4 O) 3.20 18.1 16.8 17.2 17.3 0.97", "O 113 (In2Zn2) 3.23 2.31 2.35 2.20 2.52 0.17", "O 134 (InZn3) 3.36 -4.43 -3.37 -3.16 -3.56 0.44", "O 125 (In2Zn2) 3.43 2.54 2.51 2.42 2.54 0.47", "Zn 47 (4 O) 3.54 18.4 17.3 17.7 17.8 0.70", "O 124 (In2Zn2) 3.57 -1.58 -1.54 -1.50 1.63 0.96", "O 136 (InZn2) 3.60 4.88 4.79 4.52 4.97 0.44", "O 140 (Zn4) 3.68 5.19 5.17 4.88 5.34 0.13", "In 7 (5 O) 3.81 100 123 122 130 0.78", "O 152 (In2Zn3) 3.86 -1.51 -1.78 -1.75 -1.72 0.17", "O 151 (InZn3) 3.89 3.06 3.15 2.99 3.29 0.37", "O 77 (In3Zn) 3.90 1.61 -1.85 -1.75 -1.92 0.92"]}, "run_times": ["r²SCAN ground state, with core levels and field gradients, in VASP, 2 runs (153 to 154 atoms): 330 to 429 s each on 16 vCPUs (AMD EPYC, Intel Xeon).", "LAK ground state, with core levels and field gradients, in VASP (154 atoms): 546 s on 16 vCPUs (Intel Xeon).", "HSE06 ground state, with core levels and field gradients, in VASP (154 atoms): 2,289 s on 16 vCPUs (AMD EPYC)."]}